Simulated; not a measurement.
{"material": "HfP2", "space_group": "Pnma (62)", "method": "Plane-wave PAW DFT in our DFT code, on a perfect, fully ordered crystal, which may really be disordered, or stable only at another pressure or temperature. The main method, r²SCAN, relaxed it at 0 K within its space group, and searched its primitive cell for a lower electronic or magnetic state. Its Fermi surface is in r²SCAN, PBEsol, LAK (the meta-GGA of Lebeda, Aschebrock and Kümmel), HSE06 and r²SCAN with spin–orbit coupling, all from that structure and any moments, with no further search. Spin–orbit coupling is left out unless it's named. The interpolated bands were cut into sheets at a row of energies, for a thermal mean at 295 K, and Chambers's formula was summed over the electrons' semiclassical orbits on them, without magnetic breakdown. Except in any section on phonons, the scattering isn't calculated. Every state is assumed to have either the same mean free path λ or the same relaxation time, whose size then cancels from the weak-field Hall coefficient.", "definitions": "The Hall tensor R is that of E = (R B) × J, and is negative for electrons. Its mean is a third of its trace. The Hall density is 1/|eR|, from that mean, and counts the carriers only for a single round pocket. ρλ is the resistivity times an equal path, and its mean is that of the mean conductivity. The Hall mobility is the size of the mean R over the mean resistivity, so in an anisotropic metal it mixes directions. It's left out where the anisotropy is extreme, or puts it above the mobility for every choice of axes. The ballistic conductance is per area of the named plane. x lies along a, y in the plane of a and b, and z at right angles to both.", "tests": "Our tests, as shares of a Hall tensor's largest component (or of 0.5e-10 m³/C, if that is more), for assumed scattering: in the main method, finer meshes and sheets moved about 4,000 metals' tensors at 0 K by a median 0.3%, about one in 100 by over 10%, and the worst by 56%. Our own sum over the triangles stands in for the orbits where the usual sheets failed, where ρλ differs over tenfold between directions, or where the tensors at 0 and 295 K lie very far apart. In PBEsol, VASP with BoltzTraP2 repeated 131 cells of up to 8 atoms within a median 2.5% for equal paths and 5% for equal times, though a tenth were over about 20% off, and the worst 73%. The finer settings moved the mean transverse magnetoresistance at 100 T nm by a median 0.3% of itself and up to 20%, where it's over 0.001%. HSE06's k-mesh is twice as coarse as the others', and neither it nor the phonons' meshes were tested.", "lab_check": "Our Hall coefficients missed their lab check, which was fixed beforehand for equal paths. In 15 nonmagnetic compounds at room temperature, two of them silicides and none an aluminide, the main method's differed from the measured ones by a median 59%, with one sign wrong, and 5 of 14 elements' signs were wrong too. For equal times the compounds' differed by 57%, with no sign wrong. With the phonons' own scattering they differed by 39%, with no sign wrong, in the 14 that gave a value. Most of the measurements are of films or were read off figures, and three doubtful ones were left out. Other studies of three of our worst misses, which we looked for only afterwards, differ from those used by up to tenfold and lie nearer to ours, so these figures may overstate our errors up to twofold.", "series": ["The Hf–P system: Hall coefficients", "Crystals in Pnma with 4+4 P and 4 X in the primitive cell: Hall coefficients"], "doubts": ["Some of these results are doubtful; see the notes after them."], "with_the_phonons'_scattering": "Its phonons weren't calculated, so its stability is unchecked too.", "Hall_coefficient_at_295_K_for_assumed_scattering_1e-10_m3_C": {"r²SCAN": {"equal_mean_free_paths": {"field along a": 35.5, "field along b": -43.0, "field along c": 2.35, "mean": -1.73}, "equal_relaxation_times": {"field along a": 36.3, "field along b": -27.0, "field along c": 8.65, "mean": 5.97}}, "PBEsol": {"equal_mean_free_paths": {"field along a": 29.8, "field along b": -50.3, "field along c": -4.99, "mean": -8.5}, "equal_relaxation_times": {"field along a": 29.5, "field along b": -38.0, "field along c": 0.55, "mean": -2.65}}, "LAK": {"equal_mean_free_paths": {"field along a": 34.4, "field along b": -30.9, "field along c": 11.8, "mean": 5.09}, "equal_relaxation_times": {"field along a": 36.0, "field along b": -21.3, "field along c": 12.1, "mean": 8.94}}, "HSE06": {"equal_mean_free_paths": {"field along a": 35.4, "field along b": -29.0, "field along c": 11.8, "mean": 6.08}, "equal_relaxation_times": {"field along a": 37.1, "field along b": -18.7, "field along c": 13.6, "mean": 10.7}}, "r²SCAN with spin–orbit coupling": {"equal_mean_free_paths": {"field along a": 35.4, "field along b": -44.6, "field along c": 2.02, "mean": -2.38}, "equal_relaxation_times": {"field along a": 37.7, "field along b": -26.9, "field along c": 9.52, "mean": 6.79}}}, "its_mean_for_equal_paths": {"sign": "The methods disagree on its sign.", "range_across_methods_1e-10_m3_C": 14.6, "as_percent_of_their_mean_size": 310.0, "equal_times_give_the_opposite_sign_in": ["r²SCAN", "r²SCAN with spin–orbit coupling"]}, "from_that_mean": {"PBEsol": {"sign": "as of electrons", "Hall_density_1e22_per_cm3": 0.735, "Hall_density_per_atom": 0.121, "Hall_mobility_for_each_nm_of_path_cm2_V_s": 1.38}, "LAK": {"sign": "as of holes", "Hall_density_1e22_per_cm3": 1.23, "Hall_density_per_atom": 0.201, "Hall_mobility_for_each_nm_of_path_cm2_V_s": 0.821}, "HSE06": {"sign": "as of holes", "Hall_density_1e22_per_cm3": 1.03, "Hall_density_per_atom": 0.168, "Hall_mobility_for_each_nm_of_path_cm2_V_s": 0.908}}, "by_band_in_r²SCAN_for_equal_paths": {"about": "The bands near the Fermi level, upwards in energy, but for those with next to no part. Two that a screw axis sticks together on a face of the zone count as one.", "bands": [{"percent_of_the_conductivity": 49.9, "part_of_the_mean_Hall_coefficient_1e-10_m3_C": 25.6}, {"percent_of_the_conductivity": 50.1, "part_of_the_mean_Hall_coefficient_1e-10_m3_C": -27.3}]}, "magnetoresistance": {"about": "The rise of the resistivity in a field, in % and to no finer than 0.001, for equal paths. It depends only on the field times the path. A mean is over fields and currents along x, y and z. These values have no lab check.", "transverse_mean": {"r²SCAN": {"100 T nm": 2.9, "1000 T nm": 92.0}, "PBEsol": {"100 T nm": 2.7, "1000 T nm": 100.0}, "LAK": {"100 T nm": 3.3, "1000 T nm": 83.0}, "HSE06": {"100 T nm": 3.1, "1000 T nm": 87.0}, "r²SCAN with spin–orbit coupling": {"100 T nm": 2.9, "1000 T nm": 95.0}}, "longitudinal_mean": {"r²SCAN": {"100 T nm": 1.2, "1000 T nm": 24.0}, "PBEsol": {"100 T nm": 1.1, "1000 T nm": 24.0}, "LAK": {"100 T nm": 1.8, "1000 T nm": 24.0}, "HSE06": {"100 T nm": 1.7, "1000 T nm": 25.0}, "r²SCAN with spin–orbit coupling": {"100 T nm": 1.2, "1000 T nm": 23.0}}, "in_r²SCAN_at_100_T_nm": {"field along x": {"current along x": 0.42, "current along y": 1.9, "current along z": 1.4}, "field along y": {"current along x": 1.5, "current along y": 1.1, "current along z": 4.9}, "field along z": {"current along x": 2.0, "current along y": 5.4, "current along z": 2.2}}}, "Fermi_surface": {"r²SCAN": {"rho_lambda_1e-16_ohm_m2": {"along a": 41.7, "along b": 59.5, "along c": 108.0, "mean": 59.9}, "mean_speed_1e5_m_s": 5.33, "ballistic_conductance_1e15_S_m2": {"(001)": 0.0785, "(100)": 0.156, "(010)": 0.121, "(110)": 0.134, "(101)": 0.138, "(011)": 0.118, "(111)": 0.13}}, "PBEsol": {"rho_lambda_1e-16_ohm_m2": {"along a": 41.4, "along b": 65.7, "along c": 105.0, "mean": 61.4}, "mean_speed_1e5_m_s": 5.48, "ballistic_conductance_1e15_S_m2": {"(001)": 0.081, "(100)": 0.155, "(010)": 0.114, "(110)": 0.127, "(101)": 0.138, "(011)": 0.112, "(111)": 0.124}}, "LAK": {"rho_lambda_1e-16_ohm_m2": {"along a": 44.4, "along b": 60.3, "along c": 108.0, "mean": 62.1}, "mean_speed_1e5_m_s": 5.05, "ballistic_conductance_1e15_S_m2": {"(001)": 0.0775, "(100)": 0.148, "(010)": 0.116, "(110)": 0.13, "(101)": 0.131, "(011)": 0.114, "(111)": 0.127}}, "HSE06": {"rho_lambda_1e-16_ohm_m2": {"along a": 46.4, "along b": 67.5, "along c": 119.0, "mean": 67.0}, "mean_speed_1e5_m_s": 5.56, "ballistic_conductance_1e15_S_m2": {"(001)": 0.071, "(100)": 0.14, "(010)": 0.106, "(110)": 0.12, "(101)": 0.124, "(011)": 0.104, "(111)": 0.117}}, "r²SCAN with spin–orbit coupling": {"rho_lambda_1e-16_ohm_m2": {"along a": 42.4, "along b": 60.5, "along c": 111.0, "mean": 61.1}, "mean_speed_1e5_m_s": 5.23, "ballistic_conductance_1e15_S_m2": {"(001)": 0.0769, "(100)": 0.153, "(010)": 0.119, "(110)": 0.132, "(101)": 0.136, "(011)": 0.116, "(111)": 0.128}}}, "at_0_K": {"Hall_coefficient_1e-10_m3_C": {"r²SCAN": {"equal_mean_free_paths": {"field along a": 40.7, "field along b": -47.8, "field along c": 0.915, "mean": -2.04}, "equal_relaxation_times": {"field along a": 38.3, "field along b": -27.6, "field along c": 9.76, "mean": 6.8}}, "PBEsol": {"equal_mean_free_paths": {"field along a": 35.9, "field along b": -55.4, "field along c": -2.86, "mean": -7.45}, "equal_relaxation_times": {"field along a": 28.5, "field along b": -40.3, "field along c": 0.125, "mean": -3.92}}, "LAK": {"equal_mean_free_paths": {"field along a": 32.3, "field along b": -27.1, "field along c": 18.2, "mean": 7.8}, "equal_relaxation_times": {"field along a": 37.2, "field along b": -18.4, "field along c": 14.6, "mean": 11.1}}, "HSE06": {"equal_mean_free_paths": {"field along a": 31.3, "field along b": -24.8, "field along c": 17.1, "mean": 7.84}, "equal_relaxation_times": {"field along a": 37.3, "field along b": -14.2, "field along c": 16.0, "mean": 13.1}}, "r²SCAN with spin–orbit coupling": {"equal_mean_free_paths": {"field along a": 39.4, "field along b": -47.7, "field along c": -2.55, "mean": -3.61}, "equal_relaxation_times": {"field along a": 39.7, "field along b": -27.8, "field along c": 10.3, "mean": 7.42}}}, "largest_change_of_a_component_with_finer_meshes_and_sheets_in_r²SCAN": {"equal_mean_free_paths": {"1e-10_m3_C": 0.087, "percent_of_the_largest_component": 0.2}, "equal_relaxation_times": {"1e-10_m3_C": 0.1, "percent_of_the_largest_component": 0.3}}}, "copper_calculated_likewise": {"Hall_coefficient_at_295_K_1e-10_m3_C": {"with_the_phonons'_scattering": {"r²SCAN": -0.399, "PBEsol": -0.389, "RPBE": -0.477}, "equal_mean_free_paths": {"r²SCAN": -0.357, "PBEsol": -0.358, "LAK": -0.35, "HSE06": -0.375}, "equal_relaxation_times": {"r²SCAN": -0.452, "PBEsol": -0.453, "LAK": -0.444, "HSE06": -0.472}}, "transverse_magnetoresistance_at_100_T_nm_percent": {"r²SCAN": 0.027, "PBEsol": 0.027, "LAK": 0.027, "HSE06": 0.028}}, "structure_in_r²SCAN": {"conventional_cell": {"lengths_A": [6.4771, 3.5063, 8.6709], "angles_deg": [90.0, 90.0, 90.0]}, "primitive_vectors_A": [[6.4771, 0.0, 0.0], [0.0, 3.5063, 0.0], [0.0, 0.0, 8.6709]], "fractional_sites": [["Hf", 0.2206, 0.25, 0.1634], ["Hf", 0.2794, 0.75, 0.6634], ["Hf", 0.7794, 0.75, 0.8366], ["Hf", 0.7206, 0.25, 0.3366], ["P", 0.0929, 0.25, 0.8558], ["P", 0.4071, 0.75, 0.3558], ["P", 0.9071, 0.75, 0.1442], ["P", 0.5929, 0.25, 0.6442], ["P", 0.1087, 0.25, 0.4607], ["P", 0.3913, 0.75, 0.9607], ["P", 0.8913, 0.75, 0.5393], ["P", 0.6087, 0.25, 0.0393]]}, "notes_on_the_results": {"doubts": ["The mean Hall coefficient's sign depends on the scattering: r²SCAN's for equal paths is the opposite of that for equal times, and so may be wrong.", "In r²SCAN its bands' parts of the mean Hall coefficient for equal paths nearly cancel, so unequal scattering could change even its sign.", "In r²SCAN its ρλ differs 2.6-fold between directions, so a polycrystal's Hall coefficient can lie far from this mean."]}, "run_times": ["r²SCAN relaxation of the crystal, with a search for lower electronic states, in our DFT code (12 atoms): 318 s on 32 vCPUs (Intel Xeon).", "r²SCAN Fermi sheets at 295 K, with their orbits in a magnetic field, in our DFT code (12 atoms): 171 s on 16 vCPUs (Intel Xeon).", "r²SCAN Fermi sheets at 0 K, with their orbits in a magnetic field, in our DFT code, 2 runs (12 atoms): 21 to 56 s each on 16 vCPUs (AMD EPYC, Intel Xeon).", "PBEsol Fermi sheets at 295 K, with their orbits in a magnetic field, in our DFT code (12 atoms): 135 s on 16 vCPUs (AMD EPYC).", "PBEsol Fermi sheets at 0 K, with their orbits in a magnetic field, in our DFT code (12 atoms): 18 s on 16 vCPUs (Intel Xeon).", "LAK Fermi sheets at 295 K, with their orbits in a magnetic field, in our DFT code (12 atoms): 163 s on 16 vCPUs (Intel Xeon).", "LAK Fermi sheets at 0 K, with their orbits in a magnetic field, in our DFT code (12 atoms): 53 s on 16 vCPUs (Intel Xeon).", "HSE06 Fermi sheets at 295 K, with their orbits in a magnetic field, in our DFT code (12 atoms): 220 s on 16 vCPUs (Intel Xeon).", "HSE06 Fermi sheets at 0 K, with their orbits in a magnetic field, in our DFT code (12 atoms): 146 s on 16 vCPUs (AMD EPYC 9755).", "r²SCAN with spin–orbit coupling Fermi sheets at 295 K, with their orbits in a magnetic field, in our DFT code (12 atoms): 710 s on 16 vCPUs (Intel Xeon).", "r²SCAN with spin–orbit coupling Fermi sheets at 0 K, with their orbits in a magnetic field, in our DFT code (12 atoms): 209 s on 16 vCPUs (AMD EPYC 9755)."]}